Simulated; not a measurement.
{"formula": "TiMn2Pd8", "space_group": "C2/m", "property": "orbital make-up of the electronic states", "method": {"name": "r²SCAN, with Löwdin's projections of the states", "program": "our DFT code", "known_error": "In our tests on 61 crystals, our DFT code and VASP agreed within 0.05 eV on a centre and 1 point on a share nine times in ten, but another choice of orbitals often changes a share by 10 to 60% of itself, and typically moves a centre by 0.1 eV, or by 0.3 for an early metal's d and 0.7 for a metal's p."}, "notes": ["Our DFT code projects the states on free atoms' orbitals, made orthogonal by Löwdin's method, and our own script averages over energy, so counts and shares are approximate.", "A shell's centre is the mean energy of the middle 80% of its filled states, over all its element's atoms, and its marks are the means around their 10% and 90% points. Its count includes its share of the bonds, so a formally empty shell has one too.", "Energies are from the Fermi level, and states are counted down to −12 eV, or −17 for Ti 3d. A shell may have gaps between its marks, so its centre is a mean and needn't be a level. Weight in a distant band can pull a mark far out, and the centre too.", "Densities of states are of both spins, and are converged to about 5%, except beside narrow peaks and in dips. Those at the Fermi level are averaged over about 0.1 eV, so beside a steep edge they take in its tail.", "The rest of the states lies in shells that aren't named, such as most elements' outer s, or in no orbital, as between the atoms. Most metals' empty p shells aren't projected on, so their neighbours' counts and shares take in part of that weight.", "The remaining notes are on the crystal's structure and ground state.", "r²SCAN can give a metal moments that are too large, or that the real one lacks, and can choose the wrong order."], "values": {"filled_shells": {"Ti 3d": {"electrons_per_atom": 2.6, "centre_eV": -2.6, "lower_mark_eV": -4.9, "upper_mark_eV": -0.4}, "Mn 3d": {"electrons_per_atom": 5.4, "centre_eV": -3.24, "lower_mark_eV": -4.9, "upper_mark_eV": -1.4}, "Pd 4d": {"electrons_per_atom": 9.4, "centre_eV": -2.99, "lower_mark_eV": -4.9, "upper_mark_eV": -1.1}}, "states_at_the_fermi_level_per_eV_per_atom": 0.45, "mean_states_per_eV_per_atom_in_ranges_from_the_fermi_level": {"−1.5 to 0 eV": 1.02, "−0.3 to 0 eV": 0.45, "0 to 0.3 eV": 0.53, "0 to 1.5 eV": 0.63}, "shares_at_the_fermi_level_percent": {"Pd 4d": 38, "Ti 3d": 22, "Mn 3d": 8, "the rest": 32}, "states_at_the_fermi_level_per_eV_per_atom_of_its_element": {"Ti 3d": 1.1, "Mn 3d": 0.21, "Pd 4d": 0.23}}, "structure": {"cell": {"a": 13.926, "b": 3.974, "c": 6.158, "beta": 106.27}, "sites": [["Ti", "2a", 0, 0, 0], ["Mn", "4i", 0.2757, 0, 0.3547], ["Pd", "4i", 0.0942, 0, 0.451], ["Pd", "4i", 0.1792, 0, 0.9166], ["Pd", "4i", 0.3617, 0, 0.8146], ["Pd", "4i", 0.4563, 0, 0.2712]], "relaxed_in": "r²SCAN", "starting_structure": "a calculated one from the Alexandria database"}, "ground_state": {"method": "r²SCAN", "program": "our DFT code", "energy_above_hull_meV_per_atom": 42, "magnetic_order": "antiferromagnetic"}, "notes_on_the_results": {"notes": ["Within 1.5 eV of the Fermi level the density of states, per eV and atom and averaged over about 0.1 eV, is highest (1.68) at the lower end of that range. Within 1.5 eV of the Fermi level it is lowest (0.45) at −0.05 eV."]}, "run_times": {"this_property": ["Our DFT code, r²SCAN single point with density of states (22 atoms, 9×9×9 k-mesh, 17×17×17 k-mesh for the density of states, spin-polarised): 20 min on 16 vCPUs (AMD EPYC)."]}}